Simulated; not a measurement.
{"formula": "CuInO2", "space_group": "R-3m", "property": "surface energy and band edges", "of": {"face": "(0 1 -1 5)", "termination": "half a plane of Cu, with InO2 at 1.10 Å beneath it as cut"}, "method": {"name": "r²SCAN on a slab, with HSE06 for the band edges that are marked so", "program": "dft", "known_error": "In our tests on ten faces, ionisation energies were on average 0.4 eV off in HSE06 and 0.8 in r²SCAN, and up to 1.1 and 1.7 too low (MgO), and seven faces' affinities 0.3 and 0.4 eV off on average, and up to 0.9 and 1.2; the surface energy is untested."}, "notes": ["The cut leaves half of one plane on each side, and a face that ends in a whole plane can have very different values.", "The cut breaks 8.1 In–O (2.18 Å) and 4.0 Cu–O (1.83 Å) bonds per nm², for the two new faces together.", "The slab is bare and stoichiometric. A learned potential (PET-OMat) chose its cut and starting positions, from which r²SCAN relaxed it, with its middle held. A reconstruction may have been missed.", "The remaining notes are on the crystal's structure and ground state.", "r²SCAN binds monovalent Cu in oxides too weakly against divalent Cu and the metal, by about 0.1 eV for each Cu atom in our test against measurement. So it makes Cu₂O unstable against CuO and Cu, though the real one is stable.", "r²SCAN puts Cu's and Ag's filled d levels too high, so such a compound's gap is typically 0.8 to 1.5 eV too narrow, and can close."], "caution": "Some of these results are doubtful; see the notes after them.", "structure": {"cell": {"a": 3.307, "c": 17.317}, "sites": [["Cu", "3a", 0, 0, 0], ["In", "3b", 0, 0, 0.5], ["O", "6c", 0, 0, 0.1056]], "relaxed_in": "r²SCAN", "starting_structure": "a measured one from the Crystallography Open Database", "slab": {"atoms": 80, "thickness_A": 22.1, "surface_cell": {"a": 6.61, "b": 7.67, "gamma": 77.6}}}, "values": {"surface_energy_J_per_m2": 1.12, "ionisation_energy_eV": 4.76, "electron_affinity_eV": 4.09, "ionisation_energy_hse06_eV": 5.4, "electron_affinity_hse06_eV": 3.71, "gap_at_face_eV": 0.68, "tensile_surface_stress_averaged_over_directions_N_per_m": 1.2, "outer_atoms_move_out_from_slab_middle_A": {"Cu": -0.94}}, "ground_state": {"method": "r²SCAN", "program": "dft", "energy_above_hull_meV_per_atom": 21, "magnetic_order": "none"}, "notes_on_the_results": {"notes": ["Relaxing moves Cu atoms by up to 1.0 Å, so the values are of a face that has rearranged, and may no longer end as it was cut.", "Another cut of this face gives 1.2 J/m²."]}, "run_times": {"this_property": ["The learned potential PET-OMat, screening and relaxations of candidate slabs, 3 runs (at most 128 atoms): from 24 s (1 face) to 2.3 min (12 faces) on 16 vCPUs, summing to 3.5 min.", "r²SCAN relaxation in a fixed cell, 8 runs (cell with vacuum): from 71 s (24 atoms, 28 k-points, 4 steps) to 8.7 min (56 atoms, 14 k-points, 5 steps) on 16 vCPUs, summing to 32 min.", "r²SCAN single point, 10 runs (cell with vacuum): from 11 s (24 atoms, 45 k-points) to 2.0 min (80 atoms, 20 k-points) on 16 vCPUs, summing to 9.0 min.", "r²SCAN single point, 6 runs: from 7 s (4 atoms, 525 k-points) to 34 s (28 atoms, 9 k-points, cell with vacuum) on 4 vCPUs (AMD EPYC), summing to 2.2 min.", "r²SCAN single point with band energies, 4 runs (cell with vacuum): from 34 s (32 atoms, 45 k-points, bands at 28 k-points) to 11 min (80 atoms, 20 k-points, bands at 20 k-points) on 16 vCPUs (AMD EPYC), summing to 17 min.", "r²SCAN single point with band energies, 2 runs (4 atoms, bands at 1 k-point): 3 s (256 k-points) and 5 s (432 k-points) on 4 vCPUs.", "HSE06 single point with band energies (4 atoms, 256 k-points, bands at 2 k-points): 22 s on 16 vCPUs (Intel Xeon).", "HSE06 single point, 3 runs (cell with vacuum): from 86 s (24 atoms, 15 k-points) to 2.0 h (56 atoms, 9 k-points) on 16 vCPUs (AMD EPYC), summing to 2.1 h.", "HSE06 single point, unfinished (56 atoms, 10 k-points, cell with vacuum): 5.0 h on 16 vCPUs (AMD EPYC).", "Together these used 130 vCPU-hours.", "These runs were for 4 cuts of its faces together."]}}